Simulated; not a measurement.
{"kind": "a ferroelectric domain wall in a random alloy", "material": "Al₀.₃₃₃Ga₀.₆₆₇N", "phase": "wurtzite (P6₃mc), whose non-polar parent has flat hexagonal layers. That phase is assumed, and needn't be the stable one, nor switch in practice", "condition": "on its own relaxed lattice", "wall": "180° wall on (10-10), the zigzag inversion boundary IDB*", "method": "Plane-wave PAW DFT at 0 K, with no applied field and no zero-point energy, in the DFT code, whose builds are named with the runs below. The main method is r²SCAN+rVV10, on whose forces the structures were relaxed. The periodic cell has 216 sites and two walls, and is 25 Å long. It holds one random arrangement (number 3), with the guests spread evenly over the planes, and its lattice is the single domain's, relaxed in the host's shape. The wall's energy is the mean of four walls, from two cells in which the domains have changed places, so that the alloy's local preference for either domain cancels. One wall was then put at four places, 2.7 Å apart, which climbing elastic bands join, with the wall held flat, so that all the rows of atoms in one plane reverse together. A wall that moves row by row meets lower barriers. The learned potential PET-MAD proposed starts and steps. It relaxed 6 shaken copies of each single domain, 11 of each place of the wall and several starting paths for each band, and DFT tried the lowest. A copy of a single domain in which a row had reversed wasn't counted, though in a rich alloy one can be lower. The values in r²SCAN, PBEsol, LDA and HSE06 are single points on the main method's structures, stretched as each one's lattice of the pure host is, which tend to agree better than separate relaxations would. In a rich alloy the pure host's stretch leaves the other methods under stress. The DFT code's energies are on a shifted 2×2×1 k-mesh, at a cutoff of 540 eV (510 in HSE06). Its search for lower electronic states was on for each of those points, which were closed shells, without spin.", "numerical_checks": "One arrangement in a small cell is only a sample. Along one series of AlScN the wall's energy strayed from a smooth trend by up to about 20%. Barriers hold only for the cell that is named, since in AlN eight lone defects' effects on one changed by 100% of their mean size, on average, in a cell of twice the area.", "series": ["The 180° wall on (10-10), the zigzag inversion boundary IDB*, in AlN alloyed with Ga, in arrangement 3, changing the share of its Al that is replaced", "The 180° wall on (10-10), the zigzag inversion boundary IDB*, in AlN with about 67% of its Al replaced, in arrangement 3, changing the guests"], "lab_check": "No measured barrier or binding energy was found, nor any directly measured wall energy, so those are unchecked. The main method met five of six marks on walls' structure and gap, which were set beforehand. At GaN's (10-10) wall one domain's Ga layers lie 7.5 pm along c from the other's N layers, against a measured 8 ± 1 (7% less), and the wall expands by 4.7 pm, against 0 ± 4, which is the miss (1.7% of the planes' spacing; Labat et al., doi:10.1021/acsnano.5b03857). That plane is lower than (11-20), as is seen. The gap there is unchanged within 0.4%, where luminescence suggests a fall of 0.55% (arXiv:1607.04036). That met its mark only barely, so small changes of a gap shouldn't be trusted. In GaN with 31% Sc, the steps between facing columns are 2% larger for the metals, and 15% smaller for N, than those imaged in a film that its authors modelled at that share (arXiv:2312.08645).", "wall_energy_mJ_per_m2": {"r²SCAN+rVV10": 328, "r²SCAN": 312, "PBEsol": 310, "LDA": 330, "HSE06": 306}, "mean_barrier_of_the_three_steps_in_both_directions_mJ_per_m2": {"r²SCAN+rVV10": 569, "r²SCAN": 567, "PBEsol": 530, "LDA": 558, "HSE06": 569}, "agreement": "The methods agree on the sign of the wall's energy, and span 7% of the largest value. The methods agree on the sign of the mean barrier to one step of the wall, and span 7% of the largest value.", "frame": "The wall lies in the xy plane, with the domain A above it and B below, and a step moves it upwards, so that B grows. From the non-polar parent, A's cations are shifted against its anions towards +x, and B's towards −x, and at a 90° wall both towards +z as well. A row is a line of atoms along x.", "steps": [{"band": 1, "cations_in_the_rows_that_reverse": {"Ga": 8, "Al": 4}, "barrier_upwards_and_downwards_eV": {"r²SCAN+rVV10": [3.351, 3.293], "r²SCAN": [3.344, 3.288], "PBEsol": [3.143, 3.091], "LDA": [3.256, 3.213], "HSE06": [3.348, 3.298]}}, {"band": 2, "cations_in_the_rows_that_reverse": {"Ga": 8, "Al": 4}, "barrier_upwards_and_downwards_eV": {"r²SCAN+rVV10": [3.432, 3.482], "r²SCAN": [3.428, 3.476], "PBEsol": [3.2, 3.243], "LDA": [3.322, 3.355], "HSE06": [3.431, 3.473]}}, {"band": 3, "cations_in_the_rows_that_reverse": {"Al": 4, "Ga": 8}, "barrier_upwards_and_downwards_eV": {"r²SCAN+rVV10": [3.528, 3.534], "r²SCAN": [3.522, 3.528], "PBEsol": [3.311, 3.315], "LDA": [3.429, 3.432], "HSE06": [3.514, 3.52]}}], "in_r²SCAN+rVV10": {"lattice_Å": {"a": 3.151, "c": 5.115}, "shift_between_the_domains_as_a_share_of_the_pure_host's": 1.063, "wall's_area_in_the_cell_Å2": 96.7, "pure_host's_wall_energy_mJ_per_m2": 257, "bonds_and_charges": {"about": "An ion's neighbours are the counter-ions within 1.27 times the mean of its three shortest bonds.", "in_a_single_domain": {"Ga": {"ions_by_number_of_neighbours": {"4": 72}, "shortest_mean_longest_bond_Å": [1.929, 1.943, 1.962], "least_and_most_Bader_charge": [1.66, 1.67]}, "N": {"least_and_most_Bader_charge": [-2.49, -1.67]}, "Al": {"ions_by_number_of_neighbours": {"4": 36}, "shortest_mean_longest_bond_Å": [1.878, 1.892, 1.908], "least_and_most_Bader_charge": [2.5, 2.5]}}, "within_2.9_Å_of_the_walls": {"Ga": {"ions_by_number_of_neighbours": {"4": 32}, "shortest_mean_longest_bond_Å": [1.909, 1.936, 1.998], "least_and_most_Bader_charge": [1.66, 1.69]}, "N": {"least_and_most_Bader_charge": [-2.3, -1.67]}, "Al": {"ions_by_number_of_neighbours": {"4": 16}, "shortest_mean_longest_bond_Å": [1.863, 1.887, 1.917], "least_and_most_Bader_charge": [2.5, 2.5]}}}}, "gap_on_the_k-mesh,_which_misses_Γ,_in_a_single_domain_and_with_the_walls_eV": {"r²SCAN+rVV10": [3.91, 3.91], "HSE06": [4.78, 4.78]}, "structure_in_r²SCAN+rVV10": {"about": "The atoms within 2.9 Å of the plane where the domains were joined, in Å.", "cell": [[10.23, 0.0, 0.0], [0.0, 9.452, 0.0], [-0.041, 1.575, 24.643]], "atoms": ["Ga -0.354 6.296 -1.831", "N 2.832 6.298 -1.792", "Ga -0.357 -0.007 -1.852", "N 2.838 -0.046 -1.873", "Ga -0.362 3.158 -1.841", "N 2.796 3.190 -1.815", "Al 4.724 6.318 -1.814", "N 7.941 6.307 -1.835", "Al 4.731 -0.017 -1.817", "N 7.935 -0.006 -1.833", "Ga 4.737 3.145 -1.811", "N 7.931 3.146 -1.838", "Al 2.225 7.874 -0.968", "N 0.313 7.879 -0.982", "Ga 2.223 1.555 -0.978", "N 0.248 1.571 -0.964", "Al 2.198 4.741 -0.951", "N 0.283 4.723 -0.933", "Ga 7.294 7.873 -0.952", "N 5.297 7.878 -0.930", "Ga 7.312 1.572 -0.943", "N 5.314 1.527 -0.918", "Ga 7.318 4.727 -0.955", "N 5.341 4.767 -0.969", "Ga 0.346 7.880 0.959", "N 2.328 7.884 0.911", "Ga 0.315 1.579 0.971", "N 2.290 1.562 0.958", "Al 0.345 4.717 0.950", "N 2.261 4.727 0.936", "Al 5.437 7.890 0.960", "N 7.349 7.872 0.984", "Al 5.454 1.558 0.968", "N 7.370 1.613 0.999", "Ga 5.440 4.726 0.972", "N 7.415 4.689 0.977", "Ga 2.930 9.446 1.844", "N -0.282 9.446 1.890", "Ga 2.908 3.152 1.821", "N -0.320 3.189 1.814", "Ga 2.909 6.301 1.829", "N -0.260 6.267 1.812", "Ga 8.002 9.456 1.853", "N 4.883 9.454 1.856", "Al 8.021 3.153 1.839", "N 4.842 3.108 1.822", "Ga 8.026 6.290 1.842", "N 4.847 6.337 1.827"]}, "run_times": ["r²SCAN+rVV10 relaxation of the unit cell, with starts or steps proposed by the learned potential PET-MAD, and its Berry phases (4 atoms): 26 s on 8 vCPUs (AMD EPYC).", "r²SCAN+rVV10 relaxations and elastic bands of a clean wall in the DFT code, with starts or steps proposed by the learned potential PET-MAD (36 atoms): 259 s on 8 vCPUs (AMD EPYC).", "r²SCAN+rVV10 single points, with a search for lower electronic states (36 atoms): 39 s on 8 vCPUs (AMD EPYC).", "r²SCAN+rVV10 relaxations of the alloy's two single domains, in the DFT code, with starts or steps proposed by the learned potential PET-MAD (216 atoms): 396 s on 16 vCPUs (AMD EPYC).", "r²SCAN+rVV10 relaxations of the alloy with the wall at one place, in the DFT code, with starts or steps proposed by the learned potential PET-MAD, 5 runs (216 atoms): 245 to 654 s each on 16 vCPUs (AMD EPYC).", "r²SCAN+rVV10 elastic bands of one step of the wall, in the DFT code, with starts or steps proposed by the learned potential PET-MAD, 3 runs (216 atoms): 1,196 to 1,484 s each on 16 vCPUs (AMD EPYC, Intel Xeon).", "r²SCAN+rVV10 single points, with a search for lower electronic states (216 atoms): 740 s on 16 vCPUs (AMD EPYC).", "r²SCAN relaxation of the unit cell, with starts or steps proposed by the learned potential PET-MAD, and its Berry phases (4 atoms): 22 s on 8 vCPUs (AMD EPYC).", "r²SCAN single points, with a search for lower electronic states (216 atoms): 649 s on 16 vCPUs (AMD EPYC).", "PBEsol relaxation of the unit cell, with starts or steps proposed by the learned potential PET-MAD, and its Berry phases (4 atoms): 20 s on 8 vCPUs (AMD EPYC).", "PBEsol single points, with a search for lower electronic states (216 atoms): 320 s on 16 vCPUs (AMD EPYC).", "LDA relaxation of the unit cell, with starts or steps proposed by the learned potential PET-MAD, and its Berry phases (4 atoms): 17 s on 8 vCPUs (AMD EPYC).", "LDA single points, with a search for lower electronic states (216 atoms): 435 s on 16 vCPUs (AMD EPYC).", "HSE06 relaxation of the unit cell, with starts or steps proposed by the learned potential PET-MAD (4 atoms): 19 s on 8 vCPUs (AMD EPYC).", "HSE06 single points, with a search for lower electronic states (216 atoms): 175 s on one H200."]}